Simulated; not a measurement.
{"formula": "BiPtSe", "space_group": "P2_13", "property": "electric field gradients and quadrupole couplings", "method": {"name": "r²SCAN", "program": "dft", "known_error": "In our tests on 74 crystals, 83 quadrupole couplings of various elements lay typically 10% from the measured ones, and within 25% four times in five, though small ones can be far off."}, "notes": ["The gradients are for atoms at rest. Vzz is the tensor's principal value of largest size. A coupling is the size of eQVzz/h, for the isotope's tabulated quadrupole moment Q (Stone, IAEA, INDC(NDS)-0833, 2021, and for Bi arXiv:2503.19488). The gradients are calculated with harder PAW data than usual, which can change the gradients at elements other than Bi by about a tenth.", "Spin–orbit coupling is left out, which can move the gradients at and beside Bi and Pt. In our tests it moved some heavy elements' by next to nothing, and Bi's in Bi₂Se₃ by over half."], "caution": "Some of these results are doubtful; see the notes after them.", "structure": {"cell": {"a": 6.505}, "sites": [["Bi", "4a", 0.3716, 0.3716, 0.3716], ["Pt", "4a", 0.0104, 0.0104, 0.0104], ["Se", "4a", 0.6201, 0.6201, 0.6201]], "relaxed_in": "r²SCAN", "starting_structure": "a calculated one from the Materials Project"}, "values": {"sites": {"Bi": {"Vzz_1e21_V_per_m2": 71.0, "asymmetry": 0.0, "Vzz_axis": "along ⟨111⟩ (towards a neighbouring Se)", "isotope": "209Bi", "quadrupole_coupling_size_MHz": 724, "highest_NQR_line_MHz": 121}, "Pt": {"Vzz_1e21_V_per_m2": null}, "Se": {"Vzz_1e21_V_per_m2": -3.54, "asymmetry": 0.0}}}, "ground_state": {"method": "r²SCAN", "program": "dft", "energy_above_hull_meV_per_atom": 0, "magnetic_order": "none"}, "notes_on_the_results": {"notes": ["In 10²¹ V/m², Vzz comes out as +1.1 (asymmetry 0.00) at Pt. That isn't given as a value, since it's what is left of large parts that cancel, on which our codes have disagreed.", "Among the atoms of Bi, Vzz lies along 4 different directions.", "By Löwdin's projections, Bi's p orbital along the axis of Vzz holds 0.75 electrons, and the two across it 1.05 each on average. These counts move charge from anions to cations, so they compare only between sites with like neighbours, and to about 0.03 electron. In our tests such counts followed large changes of a gradient, but not always those of about 10%.", "At Se, a coarser mesh of k-points may change the gradient by up to a quarter, or by 0.04 × 10²¹ V/m² where it is small."]}, "run_times": {"this_property": ["r²SCAN single point with electric field gradients, 2 runs (12 atoms, 800 eV cutoff): 79 s (432 k-points) and 2.2 min (686 k-points) on 4 vCPUs (AMD EPYC).", "r²SCAN single point (12 atoms, 432 k-points): 45 s on 4 vCPUs (AMD EPYC).", "Together these used 17 vCPU-minutes."]}}